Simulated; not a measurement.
{"formula": "C9H9N3O2", "space_group": "P-1", "property": "orbital make-up of the electronic states", "method": {"name": "r²SCAN+rVV10, with Löwdin's projections of the states", "program": "our DFT code", "known_error": "In our tests on 61 crystals, our DFT code and VASP agreed within 0.05 eV on a centre and 1 point on a share nine times in ten, but another choice of orbitals often changes a share by 10 to 60% of itself, and typically moves a centre by 0.1 eV, or by 0.3 for an early metal's d and 0.7 for a metal's p."}, "notes": ["Our DFT code projects the states on free atoms' orbitals, made orthogonal by Löwdin's method, and our own script averages over energy, so counts and shares are approximate.", "A shell's centre is the mean energy of the middle 80% of its filled states, over all its element's atoms, and its marks are the means around their 10% and 90% points. Its count includes its share of the bonds, so a formally empty shell has one too.", "What a shell has below the lowest energy that is counted, as in the 2s bands of N, O and F, is left out, so its count can be short.", "Energies are from the valence-band top, and states are counted down to −12 eV. A shell may have gaps between its marks, so its centre is a mean and needn't be a level. Weight in a distant band can pull a mark far out, and the centre too.", "The shares of the highest filled and the lowest empty state are means over any states that are degenerate with them. Those within 0.3 eV can differ, since a flatter band nearby can outweigh that state.", "The rest of the states lies in shells that aren't named, such as most elements' outer s, or in no orbital, as between the atoms."], "caution": "The crystal's structure or ground state is in some doubt; see the notes after the results.", "structure": {"cell": {"a": 6.419, "b": 6.853, "c": 10.578, "alpha": 76.56, "beta": 75.38, "gamma": 66.4}, "sites": [["C", "2i", 0.0055, 0.2686, 0.2724], ["C", "2i", 0.0429, 0.761, 0.3306], ["C", "2i", 0.0523, 0.7349, 0.591], ["C", "2i", 0.1418, 0.6925, 0.8249], ["C", "2i", 0.1582, 0.2276, 0.4497], ["C", "2i", 0.1641, 0.2133, 0.5829], ["C", "2i", 0.2534, 0.7257, 0.3684], ["C", "2i", 0.2577, 0.7143, 0.4988], ["C", "2i", 0.375, 0.2261, 0.1112], ["H", "2i", 0.0619, 0.8026, 0.898], ["H", "2i", 0.3045, 0.71, 0.7726], ["H", "2i", 0.1803, 0.529, 0.8794], ["H", "2i", 0.3213, 0.1779, 0.6181], ["H", "2i", 0.2931, 0.1881, 0.0467], ["H", "2i", 0.4063, 0.7097, 0.2931], ["H", "2i", 0.4145, 0.6907, 0.5311], ["H", "2i", 0.3928, 0.3819, 0.0719], ["H", "2i", 0.4551, 0.8969, 0.8817], ["O", "2i", 0.1338, 0.2077, 0.8425], ["O", "2i", 0.2235, 0.7674, 0.1126], ["N", "2i", 0.044, 0.774, 0.1919], ["N", "2i", 0.2344, 0.2338, 0.2422], ["N", "2i", 0.3342, 0.2079, 0.3456]], "relaxed_in": "r²SCAN+rVV10", "starting_structure": "a measured one from the Crystallography Open Database"}, "values": {"filled_shells": {"C 2p": {"electrons_per_atom": 2.8, "centre_eV": -5.22, "lower_mark_eV": -9.1, "upper_mark_eV": -1.5}, "H 1s": {"electrons_per_atom": 0.6, "centre_eV": -5.66, "lower_mark_eV": -9.1, "upper_mark_eV": -3.5}, "O 2p": {"electrons_per_atom": 4.4, "centre_eV": -4.1, "lower_mark_eV": -8.9, "upper_mark_eV": -1.9}, "N 2p": {"electrons_per_atom": 2.7, "centre_eV": -5.72, "lower_mark_eV": -9.5, "upper_mark_eV": -1.2}}, "shares_within_0.3_eV_of_the_valence_band_top_percent": {"C 2p": 64, "N 2p": 30, "H 1s": 3, "O 2p": 2, "the rest": 1}, "shares_within_0.3_eV_of_the_conduction_band_bottom_percent": {"O 2p": 40, "N 2p": 34, "C 2p": 23, "H 1s": 1, "the rest": 3}, "shares_of_the_highest_filled_state_percent": {"C 2p": 65, "N 2p": 30, "H 1s": 3, "O 2p": 1, "the rest": 1}, "shares_of_the_lowest_empty_state_percent": {"O 2p": 40, "N 2p": 33, "C 2p": 23, "H 1s": 2, "the rest": 3}}, "ground_state": {"method": "r²SCAN+rVV10", "program": "our DFT code", "energy_above_hull_meV_per_atom": 352, "magnetic_order": "none"}, "notes_on_the_results": {"notes": ["The remaining notes are on the crystal's structure and ground state.", "Its volume ends 8% smaller than in the measured structure from which it began. The calculation leaves out thermal and zero-point expansion.", "In our tests on crystals of molecules, so narrow a gap in r²SCAN+rVV10 was typically 25 to 40% narrower than HSE06's, which may itself be too narrow."]}, "run_times": {"this_property": ["Our DFT code, r²SCAN+rVV10 single point with density of states (46 atoms, 60 k-points, 540-point k-mesh for the density of states): 94 s on 16 vCPUs (AMD EPYC)."]}}